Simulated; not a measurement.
{"series": "Scattering at the faces of NiAl (CsCl type), with one adsorbed Al in the cell", "what_changes": "the face", "about": "These values are gathered from the members' own records, and the series may have further members that aren't given here. A pair of members is compared in the methods that have both. The methods disagree on it if two put it in opposite orders, each by more than any stated margin, and it's otherwise too close to tell if one is within that margin. Signs are counted likewise. A percentage is null where the mean size is within the margin. Agreement between methods doesn't show that they're right.", "quantities": [{"quantity": "the defect's cross-section, in Å²", "methods_and_checks": ["Plane-wave PAW DFT in the DFT code gave the probabilities with which the face reflects each Bloch state at the Fermi level of a half-infinite crystal into each other one. Boltzmann's equation then gave what that costs a current along the face, with the crystal's own band velocities and one mean free path for all states. Nothing is fitted. Structures were relaxed in r²SCAN (with rVV10 under a sheet), in cells about 1 nm wide, but for steps and ordered layers. A learned potential first relaxed any defects and roughness, and annealed or melted any cover that was laid at random, which may have ordered. All methods share those structures. Faces and their endings were chosen by their geometry, and not by their energies. drift_lost is 0 for a face that keeps every electron's velocity along it, and 1 for a diffuse one, and it passes 1 where electrons are turned back. One minus it is the specularity that gives a thick film the same resistivity under Fuchs' boundary condition on this crystal's own Fermi surface. That isn't the one that the free-electron formula would fit, nor the share that keeps its wavevector. The added resistivity times the thickness is for one such face on a film that is much thicker than the mean free path, and doesn't depend on that path. Both are means over the current's directions in the face, unless one is named. A point defect's cross-section is the rise in drift_lost over the flat bare face's, times the area for each defect. The atoms are frozen. Left out are roughness on scales beyond the cell, any conduction by surface states or by a covering layer itself, collisions while an electron lingers at the face, and a thin film's own quantised bands. This method missed its lab check. The main method differed from 14 measured rises in resistivity of thin single-crystal films, of 6 elemental metals, by a factor of 1.8 on average (all too low), with a guessed roughness or cover and the other face diffuse. In the one magnet it was over fourfold too low. It differed from 12 measured effects of covering or roughening a face by a factor of 2.0 on average, and on differences between one metal's covers did hardly better than predicting none. Nearly all of those measurements are from one laboratory. No compound has a firm check. Earlier calculations of scattering at faces missed too. For adsorbates in eight small cells, a cutoff of 570 eV, a thicker slab and a denser self-consistent mesh each moved drift_lost by at most 1.5%, four times the summed k-points by at most 3% (but one bare face's by 7%), and a deeper and finer relaxation by at most 6%. Cells 1.5 times as wide moved it by at most 3% for four rough faces and by +13% for an oxidised one, and raised four lone adsorbates' cross-sections by 0 to 23%. A smearing of 0.2 eV can itself change a face's reflections. Quantum wave packets, in tight-binding models fitted to DFT, were run on wide unrelaxed films 4 to 10 nm thick, with a lifetime of 15 fs. Their rise over the bulk's resistivity was the following multiple of this model's for the same finite film: 1.07 to 1.4 for rough Cu(111) and Cu(100), 1.4 to 1.6 for rough Rh(111), 1.6 to 2.4 for rough Mo(100), 0.8 to 0.9 for flat Cu(111), 1.2 to 1.3 for flat Rh(111), and 1.6 to 1.9 for flat Mo(100). On flat Cu(100) they gave a rise of 2 to 4%, where this model gives under 0.5%."], "members": [{"member": "NiAl(100), ending in Al", "note": "It has one in each 131 Å².", "r²SCAN": 31.3, "PBEsol": 30.0, "LAK": 33.8}, {"member": "NiAl(110)", "note": "It has one in each 93 Å².", "r²SCAN": 22.4, "PBEsol": 21.6, "LAK": 22.1}], "agreement": {"margin": 1.5, "all methods": {"on_each_member's_sign": {"agree": 2, "disagree": 0}, "on_each_pair's_order": {"agree": 1, "disagree": 0}}, "PBEsol against r²SCAN": {"on_each_member's_sign": {"agree": 2, "disagree": 0}, "on_each_pair's_order": {"agree": 1, "disagree": 0}, "mean_difference": -1.05, "mean_absolute_difference_as_percent_of_the_mean_size": 3.9, "mean_absolute_difference_in_changes_between_members_as_percent_of_their_mean_size": 5.6}, "LAK against r²SCAN": {"on_each_member's_sign": {"agree": 2, "disagree": 0}, "on_each_pair's_order": {"agree": 1, "disagree": 0}, "mean_difference": 1.1, "mean_absolute_difference_as_percent_of_the_mean_size": 5.2, "mean_absolute_difference_in_changes_between_members_as_percent_of_their_mean_size": 31.5}}}, {"quantity": "the rise in resistivity times thickness for one defect on each nm², in µΩ cm nm", "methods_and_checks": ["Plane-wave PAW DFT in the DFT code gave the probabilities with which the face reflects each Bloch state at the Fermi level of a half-infinite crystal into each other one. Boltzmann's equation then gave what that costs a current along the face, with the crystal's own band velocities and one mean free path for all states. Nothing is fitted. Structures were relaxed in r²SCAN (with rVV10 under a sheet), in cells about 1 nm wide, but for steps and ordered layers. A learned potential first relaxed any defects and roughness, and annealed or melted any cover that was laid at random, which may have ordered. All methods share those structures. Faces and their endings were chosen by their geometry, and not by their energies. drift_lost is 0 for a face that keeps every electron's velocity along it, and 1 for a diffuse one, and it passes 1 where electrons are turned back. One minus it is the specularity that gives a thick film the same resistivity under Fuchs' boundary condition on this crystal's own Fermi surface. That isn't the one that the free-electron formula would fit, nor the share that keeps its wavevector. The added resistivity times the thickness is for one such face on a film that is much thicker than the mean free path, and doesn't depend on that path. Both are means over the current's directions in the face, unless one is named. A point defect's cross-section is the rise in drift_lost over the flat bare face's, times the area for each defect. The atoms are frozen. Left out are roughness on scales beyond the cell, any conduction by surface states or by a covering layer itself, collisions while an electron lingers at the face, and a thin film's own quantised bands. This method missed its lab check. The main method differed from 14 measured rises in resistivity of thin single-crystal films, of 6 elemental metals, by a factor of 1.8 on average (all too low), with a guessed roughness or cover and the other face diffuse. In the one magnet it was over fourfold too low. It differed from 12 measured effects of covering or roughening a face by a factor of 2.0 on average, and on differences between one metal's covers did hardly better than predicting none. Nearly all of those measurements are from one laboratory. No compound has a firm check. Earlier calculations of scattering at faces missed too. For adsorbates in eight small cells, a cutoff of 570 eV, a thicker slab and a denser self-consistent mesh each moved drift_lost by at most 1.5%, four times the summed k-points by at most 3% (but one bare face's by 7%), and a deeper and finer relaxation by at most 6%. Cells 1.5 times as wide moved it by at most 3% for four rough faces and by +13% for an oxidised one, and raised four lone adsorbates' cross-sections by 0 to 23%. A smearing of 0.2 eV can itself change a face's reflections. Quantum wave packets, in tight-binding models fitted to DFT, were run on wide unrelaxed films 4 to 10 nm thick, with a lifetime of 15 fs. Their rise over the bulk's resistivity was the following multiple of this model's for the same finite film: 1.07 to 1.4 for rough Cu(111) and Cu(100), 1.4 to 1.6 for rough Rh(111), 1.6 to 2.4 for rough Mo(100), 0.8 to 0.9 for flat Cu(111), 1.2 to 1.3 for flat Rh(111), and 1.6 to 1.9 for flat Mo(100). On flat Cu(100) they gave a rise of 2 to 4%, where this model gives under 0.5%."], "members": [{"member": "NiAl(100), ending in Al", "note": "It has one in each 131 Å².", "r²SCAN": 3.56, "PBEsol": 3.43, "LAK": 3.82}, {"member": "NiAl(110)", "note": "It has one in each 93 Å².", "r²SCAN": 3.1, "PBEsol": 2.98, "LAK": 3.08}], "agreement": {"margin": 0.2, "all methods": {"on_each_member's_sign": {"agree": 2, "disagree": 0}, "on_each_pair's_order": {"agree": 1, "disagree": 0}}, "PBEsol against r²SCAN": {"on_each_member's_sign": {"agree": 2, "disagree": 0}, "on_each_pair's_order": {"agree": 1, "disagree": 0}, "mean_difference": -0.125, "mean_absolute_difference_as_percent_of_the_mean_size": 3.8, "mean_absolute_difference_in_changes_between_members_as_percent_of_their_mean_size": 2.2}, "LAK against r²SCAN": {"on_each_member's_sign": {"agree": 2, "disagree": 0}, "on_each_pair's_order": {"agree": 1, "disagree": 0}, "mean_difference": 0.12, "mean_absolute_difference_as_percent_of_the_mean_size": 4.2, "mean_absolute_difference_in_changes_between_members_as_percent_of_their_mean_size": 60.9}}}]}